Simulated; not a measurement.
{"formula": "Sr3AcV2O8", "space_group": "C2", "property": "magnetic ground state among collinear orders", "method": {"name": "r²SCAN+U (U = 1 eV on V)", "program": "dft", "known_error": "On oxides and halides with a U in our tests, it told rightly whether a magnet has a net moment or is an antiferromagnet in 158 of 184, missed measured ordered moments by 0.3 μB on average, and gave an order to 10 of 11 that really have none."}, "notes": ["The moments are spins alone, and a site's is that within a sphere whose radius is about 0.4 of its atom's shortest bond.", "A label such as V1 counts that element's sites, in the structure's order.", "The values with spin–orbit coupling rest on a further run, with no atom moved and the spins started along c. All the others leave it out.", "The crystal's structure is within 0.1 Å of space group Amm2.", "In our tests on oxides, the gap in r²SCAN with a U missed measured ones by 0.5 eV on average, and was about as often too wide as too narrow.", "With a U, an order of the d orbitals can distort a crystal far more than it really does."], "caution": "Some of these results are doubtful; see the notes after them.", "structure": {"cell": {"a": 5.481, "b": 12.747, "c": 5.468, "beta": 90.34}, "sites": [["Sr", "2a", 0, 0, 0], ["Sr", "2a", 0, 0.2856, 0], ["Sr", "2b", 0, 0.4978, 0.5], ["Ac", "2b", 0, 0.7864, 0.5], ["V", "2a", 0, 0.6366, 0], ["V", "2b", 0, 0.1396, 0.5], ["O", "2a", 0, 0.482, 0], ["O", "2a", 0, 0.8042, 0], ["O", "2b", 0, 0.3021, 0.5], ["O", "2b", 0, 0.9796, 0.5], ["O", "4c", 0.2396, 0.6425, 0.2407], ["O", "4c", 0.2497, 0.6418, 0.7462]], "relaxed_in": "r²SCAN+U (U = 1 eV on V)", "starting_structure": "a guess, made by putting other elements into another crystal's structure, and relaxing or resizing it with learned potentials"}, "values": {"magnetic_order": "antiferromagnetic", "kind_of_order_is_decided_in_this_method": false, "net_moment_μB_per_formula_unit": 0.0, "site_moments_μB": {"V1": [0.9, -0.9], "V2": [1.36, -1.36]}, "with_spin_orbit": {"sizes_of_spin_moments_μB": {"V": {"from": 0.9, "to": 1.36}}}, "without_it_on_the_same_k_points": {"sizes_of_spin_moments_μB": {"V": {"from": 0.9, "to": 1.36}}}, "list_of_orders": [{"order": "the ground state's order (spins opposed in none of the V1–V2 pairs at 3.86 Å, none at 3.88 Å and all at 6.90 Å)", "energy_meV_per_magnetic_atom": -0.6}, {"order": "parallel spins", "energy_meV_per_magnetic_atom": 0}, {"order": "spins opposed in none of the V1–V2 pairs at 3.86 Å, all at 3.88 Å and half at 6.90 Å", "energy_meV_per_magnetic_atom": 1.6}, {"order": "spins opposed in half of the V1–V2 pairs at 3.86 Å, none at 3.88 Å and 1/4 at 6.90 Å", "energy_meV_per_magnetic_atom": 5.7}, {"order": "spins opposed in all of the V1–V2 pairs at 3.86 Å, all at 3.88 Å and none at 6.90 Å", "energy_meV_per_magnetic_atom": 61}]}, "ground_state": {"method": "r²SCAN+U", "program": "dft", "energy_above_hull_meV_per_atom": 0}, "notes_on_the_results": {"notes": ["By their coarse meshes of k-points, the list's energies can be several meV off.", "The crystal's relaxation began in space group Amm2 with 14 atoms in the primitive cell, and didn't keep that symmetry.", "The magnetic order is undecided, since the lowest states are too close to rank with confidence. One of them has a net moment of 3.0 μB per formula unit, and the values are for another. Spins are parallel out to 5.47 Å, and opposed in all of the V1–V2 pairs at 6.90 Å and in all of the V1–V1 pairs at 6.94 Å. The spins form alternating (010) layers, 6.4 Å apart. The pairs that O bridges at over 140° are V–O–V at 3.86 Å (177°) and 3.88 Å (177°), all parallel.", "This is the lowest state found from 13 collinear starts. The list's distances and energies, per V, are from rougher runs with fewer k-points, on the structure relaxed from parallel spins. With the full k-points, and relaxed only where that promised a gain, this state lies 0.6 meV per V below parallel spins. Relaxing this order promised next to no gain, so its structure is the one to which the parallel start relaxed. The list leaves out further states, from +7.6 up.", "The electrons with a U may settle in several states, and this is the lowest that a search found in this cell. The orbitals with a U have less symmetry than the starting structure, and the atoms were free to follow. A run that starts from free atoms' orbitals, with high parallel spins, ends instead in a metal. That lies 12 meV per atom above the lowest state that a search of the orbitals finds, with both on a starting guess that a learned potential had relaxed and DFT hadn't."]}}